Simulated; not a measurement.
{"material": "Bi(0001) on CaSnO₃(001) (orthorhombic perovskite structure)", "family": "metal films on oxides and halides", "design": {"metal": "Bi(0001)", "substrate": "CaSnO3(001)"}, "interface": "Bi(0001) on CaSnO₃(001) (orthorhombic perovskite structure)", "metal_structure": "α-arsenic", "model": "A clean film on a clean face, at 0 K. It is strained to a common cell with at least six of its atoms to a layer, and never to a smaller one or a multiple of that, even where the two lattices match, so it usually meets the face at many different sites. The work of adhesion is the work to part them, or twice the metal's surface energy if that is less. The contact angle follows from it by the Young–Dupré equation.", "method": "r²SCAN+rVV10 with PAW at 450 eV, in the DFT code. The learned potential PET-MAD searched for the face's reconstruction and the film's placing, and DFT relaxed the lowest that it found, with the ceramic's lower half held and the film's outer layers rigid. There is no dipole correction. Each material's crystal and surface energy, and an insulator's band edges, were calculated once beforehand, and aren't among this design's timed runs.", "check_against_measurements": {"summary": "The work of adhesion was compared with published wetting, mostly read at second hand (Harding 1970, Ogino 1973, Li 1992, Gladkikh 2015, and others). Nearly all is of liquid drops, whose works were divided by 0.78, the median ratio of the liquids' measured tensions to the calculated surface energies. On 46 pairs, changes were 0.73 J/m² off, against 0.84 for predicting none, but changes of substrate alone were no better than predicting none, and Fe, Co and Ni on silica came out about 1 J/m² too low. So the least change is supported only for a change of metal. A single contact angle, fitted to all pairs, does better, at 0.60. Pairs that reacted in the laboratory were left out, though some are allowed here, such as Ti on MgO. The angle was not scored, and the height and the barrier are unchecked. Three pairs that were found later, on Y₂O₃ and BaTiO₃, were missed by 0.4 to 0.6 J/m², and leave those figures nearly as they are. Only 16 of the listed crystals were compared, so the rest are unchecked, as are films of Sb, Bi and compounds.", "properties": {"work of adhesion": {"bar": "missed, with an error in a change of 0.73 J/m² where at most 0.45 was allowed, and 73% of signs right where 80% were needed", "least_change_taken_as_resolved": "0.8 J/m²"}}, "failed": {"a work of adhesion's change between two substrates": "an error in a change of 0.68 J/m², against a bar of 0.45 and 0.60 for predicting no change"}}, "known_limit": "The work to part is the strained film's, while the metal's surface energy is the unstrained one. The contact angle, the cap on the work of adhesion and any interface energy therefore mix the two, and may be biased where the strain changes the film's area by over 5%, as it does in this cell. The size of that bias wasn't calculated.", "warnings": ["A barrier below about 1 eV may be no barrier at all, since r²SCAN's Fermi level stops near its own conduction edge, which lies up to 0.8 eV below HSE06's.", "There is no spin–orbit coupling, which weakens the bonds of metallic bismuth, and lowers the conduction edge of a compound of lead or bismuth."], "work_of_adhesion_J_per_m2": 0.47, "work_to_part_J_per_m2": 0.47, "work_to_part_before_sides_relax_J_per_m2": 0.54, "work_to_part_by_PET_MAD_J_per_m2": 0.27, "given_back_as_sides_relax_J_per_m2": {"film": 0.02, "ceramic": 0.05}, "contact_angle_degrees": 59, "metal_surface_energy_J_per_m2": 0.31, "ceramic_surface_energy_mean_of_both_faces_J_per_m2": 1.63, "first_layer_above_highest_ceramic_atom_angstrom": 2.36, "first_layer_to_nearest_ceramic_atom": {"Bi–O": {"least_angstrom": 2.58, "mean_angstrom": 2.9, "film_atoms": 8, "film_atoms_near_the_least": 4, "near_means_within_angstrom": 0.35}, "Bi–Ca": {"least_angstrom": 3.57, "mean_angstrom": 3.93, "film_atoms": 8, "film_atoms_near_the_least": 4, "near_means_within_angstrom": 0.35}, "Bi–Sn": {"least_angstrom": 3.32, "mean_angstrom": 3.72, "film_atoms": 8, "film_atoms_near_the_least": 4, "near_means_within_angstrom": 0.35}}, "in_the_top_angstrom_of_a_cell_of_the_bare_face": "3 O, 2 Ca and 2 Sn", "area_angstrom2": 133.9, "film_principal_strains": [0.0051, -0.0593], "angle_as_laid_between_film_shortest_in_plane_bond_and_face_shortest_repeat_degrees": 0.0, "k_mesh": [3, 2, 1], "electron_barrier_with_HSE06_edges_eV": 0.81, "ceramic_HSE06_gap_on_its_mesh_eV": 4.28, "barrier_range_over_the_middle_atoms_eV": 0.49, "barrier_definition": "The bulk's HSE06 conduction edge, lined up on the electrostatic potential at the slab's middle atoms, less the slab's r²SCAN+rVV10 Fermi level. The range is the span of those atoms' line-ups. That span is between single sites of a thin, relaxed slab, and isn't the mean's error. In 173 test designs the innermost atoms alone moved the mean by at most about 0.25 eV.", "bulk_HSE06_and_r2SCAN_edges_seconds_on_16_CPUs": 194, "crystals": ["CaSnO₃ is indexed in Pnma, with a = 5.670 Å, b = 7.870 Å, c = 5.498 Å, as DFT relaxed it. It started from the Crystallography Open Database's entry 9015404, which PET-MAD relaxed first.", "Bi is indexed in R-3m, with a = 4.521 Å, c = 12.034 Å, as DFT relaxed it. It started from the Crystallography Open Database's entry 9009658, which PET-MAD relaxed first."], "structure_relaxed_by_PET_MAD": {"cell_angstrom": [[0.0, 7.87, 0.0], [-17.011, 0.0, 0.0], [0.0, 0.0, 33.726]], "elements": ["O", "O", "O", "O", "O", "O", "O", "O", "O", "Ca", "Ca", "Ca", "Sn", "Sn", "Sn", "Sn", "Sn", "Sn", "Ca", "Ca", "Ca", "O", "O", "O", "O", "O", "O", "O", "O", "O", "O", "O", "O", "O", "O", "O", "O", "O", "O", "Ca", "Ca", "Ca", "Sn", "Sn", "Sn", "Sn", "Sn", "Sn", "Ca", "Ca", "Ca", "O", "O", "O", "O", "O", "O", "O", "O", "O", "O", "O", "O", "O", "O", "O", "O", "O", "O", "Ca", "Ca", "Ca", "Sn", "Sn", "Sn", "Sn", "Sn", "Sn", "Ca", "Ca", "Ca", "O", "O", "O", "O", "O", "O", "O", "O", "O", "O", "O", "O", "O", "O", "O", "O", "O", "O", "Ca", "Ca", "Ca", "Sn", "Sn", "Sn", "Sn", "Sn", "Sn", "Ca", "Ca", "Ca", "O", "O", "O", "O", "O", "O", "O", "O", "O", "Bi", "Bi", "Bi", "Bi", "Bi", "Bi", "Bi", "Bi", "Bi", "Bi", "Bi", "Bi", "Bi", "Bi", "Bi", "Bi", "Bi", "Bi", "Bi", "Bi", "Bi", "Bi", "Bi", "Bi", "Bi", "Bi", "Bi", "Bi", "Bi", "Bi", "Bi", "Bi", "Bi", "Bi", "Bi", "Bi", "Bi", "Bi", "Bi", "Bi", "Bi", "Bi", "Bi", "Bi", "Bi", "Bi", "Bi", "Bi"], "positions_angstrom": [[-6.634, 3.852, 5.5], [-0.964, 3.852, 5.5], [-12.305, 3.852, 5.5], [-6.635, 0.076, 5.5], [-0.964, 0.076, 5.5], [-12.305, 0.076, 5.5], [-8.803, 5.898, 5.722], [-3.133, 5.898, 5.722], [-14.474, 5.898, 5.722], [-11.221, 1.964, 6.239], [-5.551, 1.964, 6.239], [-16.891, 1.964, 6.239], [-8.333, 7.784, 6.45], [-2.663, 7.784, 6.45], [-14.003, 7.784, 6.45], [-8.333, 4.014, 6.45], [-2.663, 4.014, 6.45], [-14.003, 4.014, 6.45], [-5.526, 5.899, 5.983], [-16.866, 5.899, 5.983], [-11.196, 5.899, 5.983], [-8.83, 1.964, 6.548], [-3.16, 1.964, 6.548], [-14.5, 1.964, 6.548], [-10.155, 4.284, 7.424], [-4.485, 4.284, 7.424], [-15.825, 4.284, 7.424], [-10.155, 7.514, 7.425], [-4.485, 7.514, 7.425], [-15.825, 7.514, 7.425], [-7.462, 4.288, 8.237], [-1.792, 4.288, 8.237], [-13.132, 4.288, 8.237], [-7.462, 7.512, 8.238], [-1.792, 7.512, 8.238], [-13.133, 7.512, 8.238], [-5.923, 1.965, 8.521], [-0.253, 1.965, 8.521], [-11.593, 1.965, 8.521], [-8.822, 5.899, 9.153], [-3.151, 5.899, 9.153], [-14.492, 5.899, 9.153], [-11.323, 0.006, 9.113], [-5.653, 0.006, 9.113], [-16.993, 0.006, 9.113], [-11.323, 3.926, 9.112], [-5.653, 3.926, 9.112], [-16.994, 3.926, 9.112], [-8.233, 1.966, 9.19], [-2.563, 1.966, 9.19], [-13.903, 1.966, 9.19], [-11.106, 5.901, 9.661], [-5.436, 5.901, 9.661], [-16.776, 5.901, 9.661], [-9.644, 3.507, 10.229], [-3.973, 3.507, 10.229], [-15.314, 3.507, 10.229], [-9.644, 0.428, 10.229], [-3.973, 0.428, 10.229], [-15.314, 0.428, 10.229], [-6.79, 3.504, 10.846], [-1.117, 3.514, 10.85], [-12.458, 3.514, 10.853], [-6.789, 0.415, 10.85], [-1.119, 0.422, 10.852], [-12.46, 0.42, 10.849], [-8.269, 5.9, 11.406], [-2.598, 5.9, 11.405], [-13.94, 5.901, 11.408], [-11.069, 1.961, 11.858], [-5.394, 1.959, 11.85], [-16.737, 1.974, 11.856], [-8.496, 0.006, 11.92], [-2.823, 0.006, 11.924], [-14.156, 0.007, 11.925], [-8.488, 3.92, 11.922], [-2.818, 3.925, 11.922], [-14.168, 3.924, 11.924], [-5.951, 5.916, 11.87], [-0.28, 5.891, 11.873], [-11.621, 5.891, 11.871], [-8.767, 1.962, 12.526], [-3.092, 1.969, 12.525], [-14.435, 1.963, 12.525], [-10.26, 4.32, 12.899], [-4.605, 4.314, 12.865], [-15.955, 4.298, 12.889], [-10.286, 7.494, 12.872], [-4.606, 7.503, 12.896], [-15.936, 7.48, 12.886], [-7.363, 4.246, 13.659], [-1.682, 4.246, 13.678], [-13.027, 4.242, 13.656], [-7.35, 7.559, 13.66], [-1.698, 7.545, 13.661], [-13.035, 7.556, 13.683], [-5.972, 1.973, 14.5], [-0.306, 1.951, 14.494], [-11.632, 1.967, 14.483], [-8.379, 5.919, 14.968], [-2.7, 5.895, 15.009], [-14.048, 5.874, 14.994], [-11.198, 7.786, 14.639], [-5.536, 7.791, 14.657], [-16.881, 7.798, 14.614], [-11.205, 4.002, 14.633], [-5.533, 4.004, 14.605], [-16.868, 4.006, 14.662], [-8.36, 1.918, 14.773], [-2.69, 1.972, 14.766], [-14.015, 1.992, 14.766], [-11.644, 5.882, 15.364], [-5.979, 5.877, 15.361], [-0.295, 5.935, 15.377], [-9.511, 3.808, 15.678], [-3.834, 3.832, 15.646], [-15.164, 3.829, 15.65], [-9.489, 0.07, 15.634], [-3.839, 0.095, 15.677], [-15.181, 0.117, 15.669], [-2.643, 8.114, 18.071], [-0.557, 11.849, 18.131], [-6.918, 8.009, 18.183], [-4.918, 11.991, 18.087], [-11.218, 8.033, 18.119], [-9.027, 12.03, 18.127], [-15.493, 8.05, 18.138], [-13.278, 11.914, 18.137], [-4.773, 9.423, 19.741], [-2.709, 13.333, 19.642], [-9.08, 9.423, 19.728], [-6.921, 13.406, 19.965], [-13.33, 9.375, 19.839], [-11.192, 13.337, 19.783], [-0.59, 9.407, 19.951], [-15.451, 13.271, 19.707], [-2.684, 10.951, 22.602], [-0.557, 7.016, 22.602], [-6.936, 10.951, 22.602], [-4.81, 7.016, 22.602], [-11.189, 10.951, 22.602], [-9.063, 7.016, 22.602], [-15.442, 10.951, 22.602], [-13.316, 7.016, 22.602], [-2.684, 8.328, 24.215], [-0.557, 12.262, 24.215], [-6.936, 8.328, 24.215], [-4.81, 12.262, 24.215], [-11.189, 8.328, 24.215], [-9.063, 12.262, 24.215], [-15.442, 8.328, 24.215], [-13.316, 12.262, 24.215], [-4.81, 9.639, 26.613], [-2.684, 13.574, 26.613], [-9.063, 9.639, 26.613], [-6.936, 13.574, 26.613], [-13.316, 9.639, 26.613], [-11.189, 13.574, 26.613], [-0.557, 9.639, 26.613], [-15.442, 13.574, 26.613], [-2.684, 10.951, 28.226], [-0.557, 7.016, 28.226], [-6.936, 10.951, 28.226], [-4.81, 7.016, 28.226], [-11.189, 10.951, 28.226], [-9.063, 7.016, 28.226], [-15.442, 10.951, 28.226], [-13.316, 7.016, 28.226]]}, "structure_relaxed_by_DFT": {"cell_angstrom": [[0.0, 7.87, 0.0], [-17.011, 0.0, 0.0], [0.0, 0.0, 33.726]], "elements": ["O", "O", "O", "O", "O", "O", "O", "O", "O", "Ca", "Ca", "Ca", "Sn", "Sn", "Sn", "Sn", "Sn", "Sn", "Ca", "Ca", "Ca", "O", "O", "O", "O", "O", "O", "O", "O", "O", "O", "O", "O", "O", "O", "O", "O", "O", "O", "Ca", "Ca", "Ca", "Sn", "Sn", "Sn", "Sn", "Sn", "Sn", "Ca", "Ca", "Ca", "O", "O", "O", "O", "O", "O", "O", "O", "O", "O", "O", "O", "O", "O", "O", "O", "O", "O", "Ca", "Ca", "Ca", "Sn", "Sn", "Sn", "Sn", "Sn", "Sn", "Ca", "Ca", "Ca", "O", "O", "O", "O", "O", "O", "O", "O", "O", "O", "O", "O", "O", "O", "O", "O", "O", "O", "Ca", "Ca", "Ca", "Sn", "Sn", "Sn", "Sn", "Sn", "Sn", "Ca", "Ca", "Ca", "O", "O", "O", "O", "O", "O", "O", "O", "O", "Bi", "Bi", "Bi", "Bi", "Bi", "Bi", "Bi", "Bi", "Bi", "Bi", "Bi", "Bi", "Bi", "Bi", "Bi", "Bi", "Bi", "Bi", "Bi", "Bi", "Bi", "Bi", "Bi", "Bi", "Bi", "Bi", "Bi", "Bi", "Bi", "Bi", "Bi", "Bi", "Bi", "Bi", "Bi", "Bi", "Bi", "Bi", "Bi", "Bi", "Bi", "Bi", "Bi", "Bi", "Bi", "Bi", "Bi", "Bi"], "positions_angstrom": [[-6.634, 3.852, 5.5], [-0.964, 3.852, 5.5], [-12.305, 3.852, 5.5], [-6.635, 0.076, 5.5], [-0.964, 0.076, 5.5], [-12.305, 0.076, 5.5], [-8.803, 5.898, 5.722], [-3.133, 5.898, 5.722], [-14.474, 5.898, 5.722], [-11.221, 1.964, 6.239], [-5.551, 1.964, 6.239], [-16.891, 1.964, 6.239], [-8.333, 7.784, 6.45], [-2.663, 7.784, 6.45], [-14.003, 7.784, 6.45], [-8.333, 4.014, 6.45], [-2.663, 4.014, 6.45], [-14.003, 4.014, 6.45], [-5.526, 5.899, 5.983], [-16.866, 5.899, 5.983], [-11.196, 5.899, 5.983], [-8.83, 1.964, 6.548], [-3.16, 1.964, 6.548], [-14.5, 1.964, 6.548], [-10.155, 4.284, 7.424], [-4.485, 4.284, 7.424], [-15.825, 4.284, 7.424], [-10.155, 7.514, 7.425], [-4.485, 7.514, 7.425], [-15.825, 7.514, 7.425], [-7.462, 4.288, 8.237], [-1.792, 4.288, 8.237], [-13.132, 4.288, 8.237], [-7.462, 7.512, 8.238], [-1.792, 7.512, 8.238], [-13.133, 7.512, 8.238], [-5.923, 1.965, 8.521], [-0.253, 1.965, 8.521], [-11.593, 1.965, 8.521], [-8.822, 5.899, 9.153], [-3.151, 5.899, 9.153], [-14.492, 5.899, 9.153], [-11.323, 0.006, 9.113], [-5.653, 0.006, 9.113], [-16.993, 0.006, 9.113], [-11.323, 3.926, 9.112], [-5.653, 3.926, 9.112], [-16.994, 3.926, 9.112], [-8.233, 1.966, 9.19], [-2.563, 1.966, 9.19], [-13.903, 1.966, 9.19], [-11.106, 5.901, 9.661], [-5.436, 5.901, 9.661], [-16.776, 5.901, 9.661], [-9.644, 3.507, 10.229], [-3.973, 3.507, 10.229], [-15.314, 3.507, 10.229], [-9.644, 0.428, 10.229], [-3.973, 0.428, 10.229], [-15.314, 0.428, 10.229], [-6.8, 3.481, 10.812], [-1.121, 3.504, 10.822], [-12.47, 3.489, 10.817], [-6.795, 0.429, 10.82], [-1.134, 0.448, 10.815], [-12.468, 0.434, 10.814], [-8.252, 5.899, 11.371], [-2.586, 5.901, 11.373], [-13.929, 5.894, 11.371], [-11.06, 1.957, 11.86], [-5.391, 1.954, 11.864], [-16.733, 1.969, 11.865], [-8.484, 0.002, 11.917], [-2.813, 0.004, 11.922], [-14.149, 0.0, 11.917], [-8.477, 3.922, 11.918], [-2.808, 3.928, 11.92], [-14.158, 3.922, 11.917], [-5.963, 5.926, 11.904], [-0.293, 5.871, 11.904], [-11.638, 5.904, 11.902], [-8.747, 1.962, 12.513], [-3.075, 1.972, 12.507], [-14.42, 1.958, 12.505], [-10.258, 4.316, 12.847], [-4.592, 4.318, 12.832], [-15.932, 4.298, 12.876], [-10.266, 7.496, 12.842], [-4.594, 7.512, 12.873], [-15.94, 7.482, 12.825], [-7.317, 4.288, 13.6], [-1.633, 4.283, 13.616], [-12.995, 4.256, 13.604], [-7.309, 7.518, 13.603], [-1.66, 7.522, 13.611], [-12.974, 7.491, 13.594], [-5.942, 1.975, 14.414], [-0.267, 1.945, 14.414], [-11.608, 1.956, 14.402], [-8.342, 5.907, 14.96], [-2.656, 5.892, 15.0], [-14.011, 5.872, 14.971], [-11.168, 7.785, 14.62], [-5.517, 7.797, 14.651], [-16.838, 7.802, 14.581], [-11.182, 3.988, 14.597], [-5.498, 3.994, 14.585], [-16.842, 3.997, 14.661], [-8.324, 1.91, 14.777], [-2.642, 1.959, 14.756], [-13.977, 2.003, 14.754], [-11.598, 5.873, 15.307], [-5.923, 5.869, 15.33], [-0.244, 5.946, 15.334], [-9.471, 3.79, 15.582], [-3.767, 3.828, 15.564], [-15.11, 3.826, 15.599], [-9.43, 0.049, 15.568], [-3.79, 0.083, 15.612], [-15.089, 0.102, 15.536], [-2.573, 8.175, 17.943], [-0.554, 11.883, 17.929], [-6.888, 8.066, 17.939], [-4.985, 12.024, 17.933], [-11.252, 8.078, 17.924], [-8.97, 12.101, 18.069], [-15.543, 8.132, 18.067], [-13.231, 11.959, 17.964], [-4.774, 9.447, 19.576], [-2.719, 13.359, 19.438], [-9.065, 9.426, 19.536], [-6.885, 13.514, 19.841], [-13.318, 9.434, 19.69], [-11.194, 13.412, 19.65], [-0.599, 9.505, 19.865], [-15.44, 13.302, 19.534], [-2.679, 10.98, 22.275], [-0.552, 7.045, 22.275], [-6.932, 10.98, 22.275], [-4.805, 7.045, 22.275], [-11.184, 10.98, 22.275], [-9.058, 7.045, 22.275], [-15.437, 10.98, 22.275], [-13.31, 7.045, 22.275], [-2.679, 8.356, 23.888], [-0.552, 12.291, 23.888], [-6.932, 8.356, 23.888], [-4.805, 12.291, 23.888], [-11.184, 8.356, 23.888], [-9.058, 12.291, 23.888], [-15.437, 8.356, 23.888], [-13.31, 12.291, 23.888], [-4.805, 9.668, 26.286], [-2.679, 13.603, 26.286], [-9.058, 9.668, 26.286], [-6.932, 13.603, 26.286], [-13.31, 9.668, 26.286], [-11.184, 13.603, 26.286], [-0.552, 9.668, 26.286], [-15.437, 13.603, 26.286], [-2.679, 10.98, 27.899], [-0.552, 7.045, 27.899], [-6.932, 10.98, 27.899], [-4.805, 7.045, 27.899], [-11.184, 10.98, 27.899], [-9.058, 7.045, 27.899], [-15.437, 10.98, 27.899], [-13.31, 7.045, 27.899]]}, "run_times": ["search of a film's placings with PET-MAD (168 atoms): 179 s on 16 vCPUs (AMD EPYC).", "r²SCAN+rVV10 relaxation of a slab, 5 runs (48 to 168 atoms): 35 to 699 s each on 16 vCPUs (AMD EPYC).", "r²SCAN+rVV10 levels of a slab (168 atoms): 190 s on 16 vCPUs (Intel Xeon)."]}